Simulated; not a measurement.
{"formula": "LiPd3Ga", "space_group": "Cmcm", "property": "electric field gradients and quadrupole couplings", "method": {"name": "r²SCAN", "program": "our DFT code", "known_error": "In our tests on 74 crystals, 83 quadrupole couplings of various elements lay typically 10% from the measured ones, and within 25% four times in five, though small ones can be far off."}, "notes": ["The gradients are for atoms at rest. Vzz is the tensor's principal value of largest size. A coupling is the size of eQVzz/h, for the isotope's tabulated quadrupole moment Q (Stone, IAEA, INDC(NDS)-0833, 2021). A site's number counts its element's sites in the structure's order."], "caution": "Some of these results are doubtful; see the notes after them.", "structure": {"cell": {"a": 4.112, "b": 16.259, "c": 4.116}, "sites": [["Li", "4c", 0, 0.1511, 0.25], ["Pd", "4c", 0, 0.5598, 0.25], ["Pd", "4c", 0, 0.7499, 0.25], ["Pd", "4c", 0, 0.9399, 0.25], ["Ga", "4c", 0, 0.3481, 0.25]], "relaxed_in": "r²SCAN", "starting_structure": "a guess, made by putting other elements into another crystal's structure, and relaxing or resizing it with learned potentials"}, "values": {"sites": {"Li": {"Vzz_1e21_V_per_m2": -0.03}, "Pd1": {"Vzz_1e21_V_per_m2": 1.11, "asymmetry": 0.73, "isotope": "105Pd", "quadrupole_coupling_size_MHz": 17.8, "highest_NQR_line_MHz": 4.91}, "Pd2": {"Vzz_1e21_V_per_m2": 1.93, "asymmetry": 0.02, "isotope": "105Pd", "quadrupole_coupling_size_MHz": 30.9, "highest_NQR_line_MHz": 9.26}, "Pd3": {"Vzz_1e21_V_per_m2": -1.26, "asymmetry": 0.93, "isotope": "105Pd", "quadrupole_coupling_size_MHz": 20.1, "highest_NQR_line_MHz": 5.36}, "Ga": {"Vzz_1e21_V_per_m2": -0.48, "asymmetry": 0.32, "Vzz_axis": "along b", "isotope": "69Ga", "quadrupole_coupling_size_MHz": 2.0, "highest_NQR_line_MHz": 1.02}}}, "ground_state": {"method": "r²SCAN", "program": "our DFT code", "energy_above_hull_meV_per_atom": 0, "magnetic_order": "none"}, "notes_on_the_results": {"notes": ["At Ga, a coarser mesh of k-points changes the gradient by 9%.", "By Löwdin's projections, Ga's p orbital along the axis of Vzz holds 0.80 electrons, and the two across it 0.76 each on average. These counts move charge from anions to cations, so they compare only between sites with like neighbours, and to about 0.03 electron. In our tests an imbalance of under 0.2 electron followed the gradient poorly.", "The gradient at Pd1, Pd2 and Pd3 is what is left of large parts that cancel. In our repeats of gradients over 0.3 × 10²¹ V/m² that passed our other checks, our DFT code's and VASP's sizes differed by over a quarter at 3 of 36 sites of Pd and 12 of 55 of Pt.", "At Li, Pd1, Pd2 and Pd3, a coarser mesh of k-points may change the gradient by up to a quarter, or by 0.04 × 10²¹ V/m² where it is small.", "At Li the asymmetry comes out as 0.16, and 7Li's coupling and highest NQR line as 0.026 and 0.013 MHz. Only Vzz is given as a value, and it shows only that the gradient is near zero, since in a metal so small a one may be mostly the k-mesh's noise.", "Where the asymmetry is near 1, Vzz's sign and axis say little."]}, "run_times": {"this_property": ["Our DFT code, r²SCAN single point with electric field gradients, 2 runs (10 atoms): 36 s (2,940 k-points) and 46 s (1,440 k-points) on 16 vCPUs (Intel Xeon).", "Our DFT code, r²SCAN single point (10 atoms, 630 k-points): 47 s on 4 vCPUs (Intel Xeon).", "Together these used 25 vCPU-minutes."]}}